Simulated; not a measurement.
{"formula": "Sr2FeAlO6", "space_group": "Fm-3m", "property": "band gap", "method": {"name": "HSE06, without phonons or spin–orbit coupling", "program": "dft", "known_error": "In our tests on 44 magnetic insulators of 3d metals, HSE06 missed the measured gap, mostly an edge of absorption, by 0.7 eV on average, and was usually too wide."}, "notes": ["Whether the gap is direct is judged in the zone of the magnetic cell, which is twice as large as the crystal's primitive cell and folds its bands.", "HSE06 can hold up moments and open a false gap in a compound that is really a metal, as many with one d electron or a mixed valence are.", "The remaining notes are on the crystal's structure and ground state.", "r²SCAN+U can choose the wrong magnetic order, or give one to a crystal that really has none."], "caution": "The crystal's structure or ground state is in some doubt; see the notes after the results.", "values": {"band_gap_eV": 0.75, "gap_type": "indirect", "least_direct_gap_eV": 0.95, "sizes_of_the_largest_moments_within_atomic_spheres_μB": {"Fe": 2.66}}, "structure": {"cell": {"a": 7.562}, "sites": [["Sr", "8c", 0.25, 0.25, 0.25], ["Fe", "4a", 0, 0, 0], ["Al", "4b", 0.5, 0.5, 0.5], ["O", "24e", 0.2474, 0, 0]], "relaxed_in": "r²SCAN+U (U = 2.5 eV on Fe)", "starting_structure": "a calculated one from the Alexandria database"}, "ground_state": {"method": "r²SCAN+U", "program": "dft", "energy_above_hull_meV_per_atom": 59, "band_gap_eV": 0.0, "magnetic_order": "antiferromagnetic"}, "notes_on_the_results": {"notes": ["The structure was relaxed as a metal's, since r²SCAN+U leaves it no gap.", "The remaining notes are on the crystal's structure and ground state.", "The crystal comes out as a metal with its U, which suits insulators: a U favours moments, and an order of charges or orbitals that would open a gap can be missed."]}, "run_times": {"this_property": ["HSE06 single point with band energies, 3 runs (20 atoms, 64 k-points, spin-polarised): from 55 s (bands at 4 k-points) to 97 s (bands at 2 k-points) on 16 vCPUs (Intel Xeon), summing to 3.6 min.", "PBEsol+U single point, 6 runs (20 atoms, 18 k-points, spin-polarised): 6 to 9 s each on 4 vCPUs (Intel Xeon), summing to 48 s.", "PBEsol+U search for the lowest filling of the orbitals (20 atoms, 18 k-points, spin-polarised, light settings): 33 s on 4 vCPUs (Intel Xeon).", "Together these used 63 vCPU-minutes."]}}